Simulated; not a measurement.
{"conductor": "NiSi (MnP type)", "space_group": "Pnma", "grain_boundary": "asymmetric 104° boundary (2 -3 5)/(-1 0 -1)", "guest": "F", "series": ["3.16 guests per nm² at the asymmetric 104° boundary (2 -3 5)/(-1 0 -1) of NiSi (MnP type)"], "method_of_the_energies": "Plane-wave PAW DFT in our DFT code, at 0 K, without vibrations or spin–orbit coupling. The periodic cell has 320 atoms, and two boundaries about 15 Å apart, which an inversion makes alike. r²SCAN relaxed its atoms (to 0.015 eV/Å, on a coarser mesh, and without the program's test for saddles) and its third vector. The energies are single points on a mesh of 16 k-points in the whole zone, in a single layer along the normal, with a Gaussian smearing of 0.15 eV extrapolated to none, and with the search for lower electronic states on. Those in PBEsol and RPBE are on r²SCAN's structures, scaled evenly to each method's own bulk volume. The plane waves fade out smoothly around 570 eV in r²SCAN, 510 eV in PBEsol and 510 eV in RPBE. The segregation energy is the mean cost of moving a guest to the boundary from the perfect crystal, so a negative one favours the boundary. In the perfect crystal the guest is taken as an added atom, and has the lowest of 3 forms that r²SCAN relaxed, in holes that a learned potential proposed. That cell is fixed, and has 144 sites and 74 k-points. Any of the host's formula units that are gained or lost count at the bulk's energy. The clean boundary has the same cutoffs and k-points.", "method_of_the_resistance": "Landauer transmission at zero bias between two semi-infinite perfect crystals, from plane-wave PAW DFT in our DFT code, in r²SCAN, PBEsol and LAK (the meta-GGA of Lebeda, Aschebrock and Kümmel), all on one structure. The junction's potential comes from a slab of 481 atoms, with about 15 Å or more of each crystal, k-points that span 38 Å or more, a Gaussian smearing of 0.1 eV and no search for lower electronic states. Each crystal's potential comes from a bulk run of its own. The plane waves fade out smoothly around 570 eV in r²SCAN, 510 eV in PBEsol and 570 eV in LAK. The conductance per area, G, is averaged over the electrons' energies at 300 K, with the atoms at rest, and is summed over 38 inequivalent k-points in r²SCAN, on a fixed mesh of 12×6. With G₁ and G₂ the perfect crystals' ballistic conductances, the specific resistance is 1/G − (1/G₁ + 1/G₂)/2, a formula that takes the arriving electrons' directions to be randomised. 1 fΩ m² is 10⁻¹⁵ Ω m². The junction is one boundary of the periodic cell, cut midway to the next on each side, and not relaxed again. The program's second, refined self-consistent run was left out.", "structure_found_by": "The clean boundary is the lowest that r²SCAN relaxed after a search on learned potentials. Each of its repeats was given 4 guests. 4 independent searches, and one more from their best, made 4,386 trials on the learned PET-MAD-XS, many with annealing, that varied the guests' places and the host's atoms. The learned PET-MAD ranked the best, and another learned potential annealed the lowest again, which led to this form. r²SCAN relaxed 25 candidates, and this is the lowest that ended soundly, as the relaxation's mesh ranked them. No larger repeat was tried, and the search kept the boundary to a layer about 10 Å thick. The host could rebuild, so the added resistance includes any change of the host's own form, and the segregation energy any gain that the clean boundary's search had missed.", "tests": "For three lone O and C atoms at such boundaries in Ru and Cu, finer meshes at the boundary changed the segregation energy by at most 0.025 eV (2.5%). A finer sum over k-points, with 15 Å of each crystal in place of 11, changed the added resistance by at most 3% of itself. Thicker grains weren't tested with a guest. Without one, grains about 1.7 times as thick changed the resistance by 7% in MoSi2, by 4% in Cu and by under 2% in seven other conductors. On 15 ordered grain boundaries in 11 conductors, 25 Å of each crystal in the slab changed the resistance by at most 0.5%. As a second code, SIESTA with TBtrans repeated 21 of our smaller general boundaries and faults in PBEsol, on the same structures and by the same formula. Of those, 9 had guests, and all were drawn at random. Our DFT code's whole resistance differed from SIESTA's by a median 0.9%, and by at most 19%.", "lab_check": "We found no usable measurement of what a known amount of an impurity adds to a boundary's resistance. On elemental metals' clean boundaries this method missed its lab check, as in earlier studies, since real polycrystals resisted up to several times as much. These energies haven't been compared with measurements.", "geometry": {"chosen": "At random, from the boundaries with unlike planes on the two sides that fit a small periodic cell, are turned by over 15° and lie over 10° from a symmetric one. It stands for a general boundary, but isn't a draw from a real film's.", "lower grain": {"plane": "(2 -3 5)", "along_x": "[1 -1 -1]"}, "upper grain": {"plane": "(-1 0 -1)", "along_x": "[1 -1 -1]"}, "disorientation_deg": 104, "that_smallest_equivalent_rotation's_axis_from_the_boundary's_normal_deg": 90, "largest_strain_of_either_grain_in_the_plane_percent": 0.02, "r²SCAN_lattice_constants_A": [5.111, 3.345, 5.569]}, "doubts": ["Some of these results are doubtful; see the notes after them."], "guests_per_nm2": 3.16, "segregation_energy_eV": {"r²SCAN": -3.19, "PBEsol": -3.14, "RPBE": -3.08}, "resistance": {"r²SCAN": {"specific_resistance_fOhm_m2": 2.16, "conductance_per_fOhm_m2": 0.2612, "perfect_crystal's_ballistic_conductance_per_fOhm_m2": {"lower grain": 0.578, "upper grain": 0.624}, "percent_of_channels_reflected": {"lower grain": 54.8, "upper grain": 58.1}, "percent_that_must_reflect_for_want_of_a_channel_at_the_same_wavevector_of_this_cell": {"lower grain": 2.0, "upper grain": 9.0}, "change_in_the_resistance_on_every_other_k_point_percent": -0.8}, "PBEsol": {"specific_resistance_fOhm_m2": 2.08, "conductance_per_fOhm_m2": 0.268, "perfect_crystal's_ballistic_conductance_per_fOhm_m2": {"lower grain": 0.584, "upper grain": 0.632}, "percent_of_channels_reflected": {"lower grain": 54.1, "upper grain": 57.6}, "percent_that_must_reflect_for_want_of_a_channel_at_the_same_wavevector_of_this_cell": {"lower grain": 2.0, "upper grain": 10.0}, "change_in_the_resistance_on_every_other_k_point_percent": -0.4}, "LAK": {"specific_resistance_fOhm_m2": 2.22, "conductance_per_fOhm_m2": 0.2561, "perfect_crystal's_ballistic_conductance_per_fOhm_m2": {"lower grain": 0.574, "upper grain": 0.617}, "percent_of_channels_reflected": {"lower grain": 55.4, "upper grain": 58.5}, "percent_that_must_reflect_for_want_of_a_channel_at_the_same_wavevector_of_this_cell": {"lower grain": 2.0, "upper grain": 9.0}, "change_in_the_resistance_on_every_other_k_point_percent": -0.3}}, "its_range_across_methods_as_percent_of_their_mean": 6.5, "resistivity_that_one_such_boundary_across_a_line_every_10_nm_would_add_uOhm_cm": {"r²SCAN": 21.6, "PBEsol": 20.8, "LAK": 22.2}, "the_clean_boundary": {"r²SCAN_energy_J_m2": 0.93, "specific_resistance_fOhm_m2": {"r²SCAN": 1.94, "PBEsol": 1.85, "LAK": 2.01}}, "added_resistance": {"fOhm_m2": {"r²SCAN": 0.22, "PBEsol": 0.23, "LAK": 0.21}, "as_percent_of_the_clean": {"r²SCAN": 11.5, "PBEsol": 12.7, "LAK": 10.7}, "agreement": "Every method has the resistance rise.", "fOhm_m2_on_every_other_k_point": {"r²SCAN": 0.24, "PBEsol": 0.23, "LAK": 0.23}}, "the_boundary": {"about": "In r²SCAN, against the perfect crystal with as many atoms. An atom is disturbed if its dozen or so nearest neighbours lie, as a root mean square, over 0.23 Å from their places on either side, where one of the wrong element counts as missing. Those counts, the distances and the holes are of the host's atoms alone. A guest's neighbours reach to 1.25 times its shortest bond to another element, allowing for the atoms' sizes.", "guests": [{"height_over_the_boundary's_plane_A": 0.0, "neighbours_A": [["Si", 1.62]], "Voronoi_volume_A3": 14.1, "Bader_charge_e": -0.92}, {"height_over_the_boundary's_plane_A": 0.3, "neighbours_A": [["Si", 1.6]], "Voronoi_volume_A3": 14.9, "Bader_charge_e": -0.89}, {"height_over_the_boundary's_plane_A": 1.8, "neighbours_A": [["Si", 1.61]], "Voronoi_volume_A3": 15.7, "Bader_charge_e": -0.9}, {"height_over_the_boundary's_plane_A": 1.3, "neighbours_A": [["Si", 1.6]], "Voronoi_volume_A3": 16.3, "Bader_charge_e": -0.89}], "the_guest_in_the_bulk": {"sort": "an added atom", "neighbours_A": [["Si", 1.63], ["Ni", 2.0], ["Ni", 2.13]], "Voronoi_volume_A3": 11.4, "Bader_charge_e": -0.93}, "host's_atoms_gained_by_each_repeat": -4, "with_the_guests": {"repeat's_area_A2": 126.4, "excess_volume_A3_per_A2": 0.64, "disturbed_atoms_per_nm2": 53.0, "thickness_of_their_layer_A": 8.8, "change_in_pairs_within_2.52_A_per_nm2": {"Si–Si": 3.2, "Si–Ni": -19.0, "Ni–Ni": 8.7}, "shortest_distances_A": {"Si–Si": {"here": 2.35, "in_the_bulk": 2.65}, "Si–Ni": {"here": 2.19, "in_the_bulk": 2.26}, "Ni–Ni": {"here": 2.44, "in_the_bulk": 2.64}}, "roomiest_hole's_distance_to_its_atoms_A": {"here": 2.98, "in_the_bulk": 1.93}}, "clean": {"repeat's_area_A2": 126.4, "excess_volume_A3_per_A2": 0.2, "disturbed_atoms_per_nm2": 48.3, "thickness_of_their_layer_A": 6.7, "change_in_pairs_within_2.52_A_per_nm2": {"Si–Si": 1.6, "Si–Ni": -14.2, "Ni–Ni": 7.9}, "shortest_distances_A": {"Si–Si": {"here": 2.36, "in_the_bulk": 2.65}, "Si–Ni": {"here": 2.2, "in_the_bulk": 2.26}, "Ni–Ni": {"here": 2.42, "in_the_bulk": 2.64}}, "roomiest_hole's_distance_to_its_atoms_A": {"here": 2.14, "in_the_bulk": 1.93}}}, "structure": {"repeat_in_the_plane_A": [[8.2657, 0.0, 0.0], [-1.4951, 15.2944, 0.0]], "lower_crystal": {"fills_the_heights_below_A": -0.118, "vectors_A": [[8.2657, 0.0, 0.0], [-1.4951, 15.2944, 0.0], [-1.8056, -5.7854, 0.753]], "atoms_A": [["Ni", -5.085, -5.758, -0.972], ["Ni", -2.355, -3.754, -3.254], ["Ni", -1.234, -1.689, -2.041], ["Ni", -3.964, -3.693, 0.242], ["Si", -2.272, -6.127, -2.994], ["Si", -4.376, -3.735, -2.026], ["Si", -4.046, -1.32, -0.018], ["Si", -1.943, -3.712, -0.986]]}, "atoms_between_A": [["Si", 3.996, 1.321, -0.049], ["Si", 2.774, 13.974, 0.049], ["Si", 3.798, 9.491, 0.3], ["Ni", 6.937, 11.549, 0.348], ["Ni", 2.867, 11.606, 0.369], ["Si", 1.219, 0.004, 0.509], ["Ni", 0.698, 13.202, 0.614], ["Ni", 4.878, 13.265, 0.652], ["Si", 0.912, 8.212, 0.793], ["Si", 1.875, 3.702, 0.851], ["Si", 0.811, 10.841, 0.883], ["Ni", 5.046, 5.77, 0.891], ["Ni", 0.961, 5.826, 0.904], ["Ni", 7.123, 7.427, 1.257], ["Ni", 3.03, 7.48, 1.273], ["Si", 7.341, 2.393, 1.371], ["Si", 6.218, 9.547, 1.38], ["Si", 7.159, 5.039, 1.382], ["Ni", 3.262, -0.018, 1.715], ["Ni", 7.452, 0.038, 1.737], ["Si", 6.939, 13.245, 1.849], ["Ni", 5.26, 1.655, 1.881], ["Si", 4.283, 3.734, 1.894], ["Ni", 1.186, 1.689, 1.997], ["Si", 3.878, 14.582, 2.341], ["Si", 4.122, 11.931, 2.395], ["Si", 5.106, 7.429, 2.467], ["Ni", 0.023, 9.511, 2.576], ["Ni", 4.205, 9.553, 2.596], ["Si", 1.109, 13.275, 2.877], ["Ni", 2.056, 11.162, 2.92], ["Ni", 6.226, 11.213, 2.94], ["Si", 2.21, 6.163, 2.947], ["Ni", 6.356, 3.698, 3.068], ["Ni", 2.26, 3.786, 3.1], ["Si", 2.166, 8.802, 3.126], ["Si", 3.233, 1.677, 3.193], ["Ni", 0.14, 5.383, 3.362], ["Ni", 4.322, 5.394, 3.426], ["Si", -0.72, 7.522, 3.555], ["Si", 0.199, 2.999, 3.672], ["Si", 0.409, 0.352, 3.777], ["Ni", -0.932, 13.298, 4.106], ["Si", 5.66, 1.663, 4.111], ["Ni", 3.136, 13.218, 4.118], ["Si", 0.03, 11.185, 4.123], ["Ni", 5.107, 14.874, 4.23], ["Ni", 1.066, 14.979, 4.381], ["Si", 6.378, 5.392, 4.542], ["Si", 5.433, 9.92, 4.663], ["Ni", 5.541, 7.533, 4.722], ["Ni", 1.362, 7.455, 4.747], ["Si", 5.294, 12.589, 4.77], ["Si", 3.48, 3.98, 5.105], ["Ni", -0.705, 9.173, 5.161], ["Si", 3.475, 6.704, 5.184], ["Si", 2.457, 11.172, 5.238], ["Ni", 3.427, 9.049, 5.271], ["Ni", 7.629, 1.681, 5.387], ["Ni", 3.72, 1.656, 5.415], ["Si", 0.445, 5.415, 5.626], ["Ni", 1.39, 3.323, 5.637], ["Ni", 5.63, 3.379, 5.649], ["Si", 3.158, 14.787, 5.789], ["Si", 0.483, 13.474, 5.925], ["Si", 1.576, 1.033, 6.037], ["Ni", 0.409, 11.154, 6.397], ["Ni", 4.489, 11.153, 6.405], ["Si", 1.429, 9.09, 6.479], ["Ni", 6.687, 12.696, 6.656], ["Ni", 5.344, 14.849, 6.662], ["Ni", 2.458, 5.329, 6.726], ["Ni", 6.711, 5.505, 6.766], ["Si", 5.634, 1.437, 6.858], ["Si", 6.883, 7.817, 6.868], ["Si", 7.691, 3.388, 6.884], ["Ni", 2.424, 12.774, 6.911], ["Si", 6.567, 10.363, 7.008], ["Ni", 4.743, 7.146, 7.078], ["Ni", 0.743, 7.052, 7.16], ["Si", 4.618, 4.788, 7.195], ["Si", 4.094, 9.3, 7.819], ["Si", 4.693, 12.973, 7.893], ["Si", 0.086, 0.796, 7.908], ["F", 3.129, 2.676, 8.087], ["Si", 1.818, 3.618, 8.143], ["Si", 0.397, 13.338, 8.266], ["Si", 2.932, 6.743, 8.363], ["F", 5.402, 1.806, 8.399], ["Si", 1.316, 10.889, 8.495], ["Ni", 6.48, 14.073, 8.747], ["Ni", 3.451, 11.359, 8.821], ["Ni", -0.831, 11.473, 8.823], ["Ni", 6.19, 8.875, 8.837], ["Ni", 2.075, 8.796, 8.884], ["Si", 7.093, 4.782, 8.95], ["Ni", -0.073, 2.792, 8.997], ["Si", -0.034, 7.794, 9.075], ["Ni", 1.018, 5.562, 9.159], ["Ni", 5.002, 5.64, 9.185], ["F", 3.017, 0.652, 9.352], ["F", 3.739, 15.129, 9.851], ["Ni", 1.316, 12.49, 10.257], ["Ni", 5.442, 12.476, 10.298], ["Ni", 0.171, 9.678, 10.344], ["Ni", 4.231, 9.573, 10.372], ["Ni", 0.194, 0.591, 10.388], ["Ni", 5.824, 3.649, 10.503], ["Ni", 7.115, 6.504, 10.527], ["Si", -0.674, 13.521, 10.548], ["Ni", 2.955, 6.637, 10.575], ["Si", 6.321, 10.436, 10.576], ["Ni", 1.661, 3.535, 10.581], ["Si", 5.094, 7.494, 10.591], ["Si", 2.336, 1.366, 10.615], ["Si", 3.711, 4.418, 10.623], ["Si", 5.038, 14.692, 10.701], ["Si", 3.407, 11.767, 11.055], ["Si", 2.166, 8.75, 11.181], ["Si", 7.734, 2.603, 11.24], ["Si", 0.9, 5.664, 11.361], ["Si", 2.213, 13.986, 11.807], ["Si", 5.168, 1.953, 11.871], ["Si", 1.098, 10.996, 11.964], ["Si", -0.212, 8.006, 11.978], ["Si", 6.738, 4.904, 12.084], ["Si", 1.046, 0.017, 12.434], ["Si", 6.345, 12.225, 12.449], ["Si", 5.156, 9.214, 12.533], ["Ni", 4.358, 13.349, 12.543], ["Ni", 7.096, 0.782, 12.572], ["Ni", 3.242, 0.849, 12.624], ["Si", 2.566, 3.097, 12.627], ["Si", 3.893, 6.215, 12.635], ["Ni", 0.224, 13.078, 12.655], ["Ni", -0.987, 10.106, 12.71], ["Ni", 3.105, 10.129, 12.764], ["Ni", 6.007, 7.09, 12.793], ["Ni", 4.645, 4.068, 12.821], ["Ni", 1.822, 7.15, 12.837], ["Ni", 0.463, 3.985, 12.85], ["Ni", 6.513, 14.027, 14.025], ["Ni", 1.156, 1.769, 14.048], ["Ni", 2.333, 14.024, 14.088], ["Ni", 5.232, 10.976, 14.13], ["Ni", 5.225, 1.845, 14.132], ["Ni", 2.59, 4.946, 14.18], ["Ni", 3.964, 7.999, 14.19], ["Ni", 1.058, 11.021, 14.213], ["Si", 7.339, 2.682, 14.224], ["Ni", -0.225, 8.008, 14.256], ["Si", 3.194, 11.925, 14.257], ["Si", 4.442, 14.956, 14.279], ["Ni", 6.662, 4.939, 14.302], ["Si", 0.524, 5.824, 14.396], ["Si", 1.899, 8.896, 14.427], ["Si", 0.265, 13.159, 14.894], ["Si", 3.164, 0.881, 14.904], ["Si", -0.987, 10.119, 14.99], ["Si", 5.981, 7.095, 15.054], ["Si", 4.59, 4.015, 15.057]], "upper_crystal": {"fills_the_heights_above_A": 15.324, "vectors_A": [[-1.3541, -3.0589, 0.0], [6.9116, -3.0589, 0.0], [-3.16, 1.3985, 3.7652]], "atoms_A": [["Ni", -5.359, -9.908, 16.466], ["Ni", -2.629, -12.946, 16.524], ["Ni", -1.507, -13.442, 14.181], ["Ni", -4.238, -10.405, 14.123], ["Si", -2.547, -11.153, 18.102], ["Si", -4.65, -12.051, 15.683], ["Si", -4.32, -12.197, 12.546], ["Si", -2.217, -11.299, 14.964]]}}, "notes_on_the_results": {"doubts": ["The host has changed its form, which the added resistance includes. With the guests taken out again, r²SCAN relaxes it to 5.38 eV a repeat above the clean form, where it has 2.08 fΩ m² against the clean form's 1.94.", "Atoms in the middle between the two boundaries lie up to 0.2 Å from the crystal's sites, so the junction is strained where it meets the perfect crystals, and a longer cell may give other values.", "In r²SCAN, PBEsol and LAK: a crystal's potential in the slab strays from its bulk's by over 0.15 eV somewhere, so the slab may be too short."]}, "run_times": ["search for the boundary's low forms, on the learned potentials PET-MAD-XS and PET-MAD, 5 runs: 8,053 to 9,329 s each on 32 vCPUs (AMD EPYC, Intel Xeon).", "anneals by molecular dynamics, and relaxations with a learned potential, and not DFT, 3 runs (320 to 328 atoms): 612 to 895 s each on one shared H100.", "r²SCAN relaxation of a form of the boundary, in our DFT code, 20 runs (320 to 328 atoms): 317 to 1,232 s each on 16 vCPUs (AMD EPYC, AMD EPYC 9755, Intel Xeon, Intel Xeon 6975P-C).", "r²SCAN single points of the grains' perfect crystals, in our DFT code (8 atoms): 8 s on one H100.", "r²SCAN relaxation of a form of the boundary, in our DFT code, 5 runs (320 to 328 atoms): 21 to 25 s each on one H100.", "r²SCAN relaxation of the clean boundary, in our DFT code (320 atoms): 13 s on one H100.", "relaxations of the guest in the perfect crystal's holes, on the learned potential PET-MAD (145 atoms): 213 s on 32 vCPUs (AMD EPYC).", "r²SCAN relaxation of the guest in the perfect crystal, in our DFT code, 3 runs (145 atoms): 17 to 19 s each on one H100.", "r²SCAN single point of the perfect supercell, in our DFT code, 2 runs (144 atoms): 9 to 53 s each on one H100.", "r²SCAN single point of the guest in the perfect crystal, in our DFT code (145 atoms): 70 s on one H100.", "PBEsol relaxation of the bulk, in our DFT code (8 atoms): 23 s on 16 vCPUs (AMD EPYC).", "PBEsol single point of the guest in the perfect crystal, in our DFT code (145 atoms): 43 s on one H100.", "PBEsol single point of the perfect supercell, in our DFT code (144 atoms): 33 s on one H200.", "RPBE relaxation of the bulk, in our DFT code (8 atoms): 23 s on 16 vCPUs (AMD EPYC).", "RPBE single point of the guest in the perfect crystal, in our DFT code (145 atoms): 54 s on one H100.", "RPBE single point of the perfect supercell, in our DFT code (144 atoms): 41 s on one H200.", "r²SCAN single point of the bicrystal with its guests, in our DFT code, in which at least one calculation stopped for want of memory: 1,844 s on 32 vCPUs (AMD EPYC).", "r²SCAN single point of the bicrystal with its guests, in our DFT code (320 atoms): 85 s on one H100.", "r²SCAN single points of the grains' perfect crystals, in our DFT code (8 atoms): 203 s on 16 vCPUs (AMD EPYC 9755).", "PBEsol single point of the bicrystal with its guests, in our DFT code (320 atoms): 693 s on 32 vCPUs (Intel Xeon).", "PBEsol single points of the grains' perfect crystals, in our DFT code (8 atoms): 15 s on one H100.", "RPBE single point of the bicrystal with its guests, in our DFT code (320 atoms): 38 s on one H100.", "RPBE single points of the grains' perfect crystals, in our DFT code (8 atoms): 19 s on one H100.", "r²SCAN single point of the bicrystal, in our DFT code (320 atoms): 3,276 s on 32 vCPUs (AMD EPYC 9755).", "PBEsol single point of the bicrystal, in our DFT code (320 atoms): 36 s on one H100.", "RPBE single point of the bicrystal, in our DFT code (320 atoms): 36 s on one H100.", "r²SCAN transmission in our DFT code, 3 runs (477 to 481 atoms): 491 to 614 s each on one H100.", "PBEsol transmission in our DFT code, 2 runs (481 atoms): 293 to 317 s each on one H100.", "LAK transmission in our DFT code, 2 runs (481 atoms): 511 to 541 s each on one H100.", "r²SCAN relaxation of the boundary with its guests taken out again, in our DFT code (312 atoms): 623 s on 16 vCPUs (Intel Xeon 6975P-C)."]}